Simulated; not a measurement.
{"title": "Ligand's swap with surface hydrogen, on Ge(100)-(2×1), with one H on each dimer atom: WF₆ swaps F for the hydrogen of Ge–H", "sort": "ligand's swap with surface hydrogen", "process": "Steps of this sort occur in area-selective deposition. These molecules and this surface are one of many combinations that were calculated for comparison, and need not be a working process.", "equation": "Ge–H* + WF₆ → Ge–F* + WHF₅", "notation": "A star marks what is bound to the surface.", "surface": "Ge(100)-(2×1), with one H on each dimer atom", "molecules": ["WF₆, tungsten hexafluoride"], "series": [{"series": "on several surfaces: WF₆ swaps F for the hydrogen of X–H", "what_changes": "the surface", "here": "Ge(100)-(2×1), with one H on each dimer atom"}], "method": {"slab": "The slab was cut from the bulk crystal, with 7 atomic layers and an H-capped back. The lowest 2 layers and their H are held. The cell has r²SCAN+rVV10's own lattice constants. For this record DFT relaxed all but the 32 held atoms of the slab's 80 (Ge₅₆H₂₄), in a periodic cell of 11.31 by 11.31 Å at 90° (1.28 nm²) that is 27.5 Å high.", "dft": "Plane-wave PAW DFT in our DFT code, with a cutoff of 570 eV (around which the plane waves fade out), a 2×2 mesh of k-points shifted from Γ by 0.5 and 0.5 of a step, Gaussian smearing of 0.01 eV and a dipole correction. Each gas is one molecule in a box, at the same cutoff. Structures were converged on r²SCAN+rVV10's own forces, to 0.03 eV/Å unless a doubt says otherwise, by our optimiser, in which a learned potential only chooses the next point. Each energy is then a single point with a search for lower electronic states, magnetic ones included. The values in HSE06-D3(BJ), rev-vdW-DF2 and RPBE are such single points on r²SCAN+rVV10's structures, and not those methods' own minima or saddles. RPBE has no dispersion term, so can put a state that dispersion binds, as it does a large adsorbed molecule, far too high.", "search": "Paths were searched with the potential PET-MAD (PET-MAD-S 1.6, learned from r²SCAN without spin), with D3(BJ) added. From 2 choices of reacting atoms it relaxed 221 poses with the bonds half made, tried to climb from 32 of them to saddles, and drove the bonds from 20 other starts, and found 52 paths, repeats included. A second learned potential made 140 further searches for saddles and relaxed 200 poses of the adsorbed gas. 6 of the lowest paths were then tried in DFT. The record gives one that runs downhill from the gas if there is one, and otherwise the lowest, preferring those without side reactions. Each saddle has a negative curvature in DFT, and was followed down on both sides. A lower path, or another reaction altogether, may exist. Any barrier between the gas and the path's start wasn't searched for in DFT.", "clusters": "A value “on a cluster” is the slab's in HSE06-D3(BJ), plus the named method's less HSE06-D3(BJ)'s on H10F6Ge4W, which is cut from each structure around the reacting atoms, with H on its 8 cut bonds. A gas is its own cluster. Those runs are our DFT code's, all-electron and scalar-relativistic, with the functionals in x2c-TZVPPall with added diffuse functions, and with no counterpoise correction. Whatever the cluster leaves out, such as most of a molecule's binding by dispersion, stays the hybrid's. As a test of the cut, the change from r²SCAN+rVV10 to HSE06-D3(BJ) in the barrier differs by 0.03 eV between cluster and slab, or 3% of that value.", "zero_point_terms": "They are harmonic, from the vibrations of 13 atoms at and around the reacting bonds, with all the others held. Each is for r²SCAN+rVV10's own states, and needn't suit a method whose value is between others.", "warnings": "The optimiser's points go through the program's interface for dynamics, which can warn of a trajectory's energy whenever the search jumps to an unrelated structure. A real change of electronic state at a given structure shows against its single point, and is then listed as a doubt."}, "known_errors": ["This sort of step hasn't been checked against measurements. Where 17 of our saddles' energies from the gas were set against experiments, mostly for small molecules on silicon and metals, r²SCAN+rVV10 was off by 0.38 eV on average (70% of their mean size), and too low in 16. On the same structures the error was 0.30 eV (55%) in rev-vdW-DF2, 0.28 eV (51%) in RPBE.", "In 97 random steps of this kind, searched with one potential, a second search with twice the tries found a path more than 0.1 eV lower, or one with no barrier, in 16, where barriers averaged 0.9 eV. Three slower ones hadn't ended, and neither search can find a mechanism that wasn't among its routes.", "On our structures, mostly of non-metals, VASP's single points repeated 133 of r²SCAN+rVV10's barriers to 0.008 eV on average (1% of their mean size), and 159 reaction energies to 0.012 eV (1%). A finer k-mesh moved such values by under 0.01 eV on average (under 1%), and by 0.17 eV at most.", "Energies are electronic ones, extrapolated to no smearing, with no zero-point, thermal or entropy terms and no spin–orbit coupling. They hold for this slab and coverage, and the slab's size wasn't varied for this case."], "doubts": ["Some of these results are doubtful; see the notes after them."], "reacting_bonds": {"site_and_mechanism": "at a GeH bonded to three Ge", "bonds_to_form": ["Ge50–F82", "W81–H74"], "bonds_to_break": ["Ge50–H74"], "bonds_free_to_break_or_stay": ["W81–F82"]}, "outcome": "One saddle was found on the path. The path's largest rise is from the adsorbed complex to the products apart.", "values": [{"quantity": "barrier", "definition": "The energy of the saddle less that of the adsorbed complex. The path itself starts 0.42 eV above the latter, and no barrier between those two was calculated.", "eV": {"r²SCAN+rVV10": 0.97, "HSE06-D3(BJ)": 0.99, "rev-vdW-DF2": 0.97, "RPBE": 1.26, "ωB97M-V on a cluster": 1.04}, "agreement": "The slab's 3 methods with dispersion span 0.02 eV, or 2% of r²SCAN+rVV10's value.", "zero_point_term_to_add_eV": {"r²SCAN+rVV10": 0.04}}, {"quantity": "saddle's energy from the gas", "definition": "The energy of the saddle less that of the reactants apart. It's negative where the saddle lies below the gas's level.", "eV": {"r²SCAN+rVV10": 0.62, "HSE06-D3(BJ)": 0.58, "rev-vdW-DF2": 0.67, "RPBE": 1.46, "ωB97M-V on a cluster": 0.65}, "agreement": "The slab's 3 methods with dispersion agree on the sign, and span 0.09 eV, or 15% of r²SCAN+rVV10's value. RPBE, without dispersion, has the same sign as r²SCAN+rVV10.", "zero_point_term_to_add_eV": {"r²SCAN+rVV10": 0.04}}, {"quantity": "reverse barrier", "definition": "The energy of the saddle less that of the path's end.", "eV": {"r²SCAN+rVV10": 0.21, "HSE06-D3(BJ)": 0.28, "rev-vdW-DF2": 0.13, "RPBE": 0.12, "ωB97M-V on a cluster": 0.43}, "agreement": "The slab's 3 methods with dispersion span 0.15 eV, or 71% of r²SCAN+rVV10's value.", "zero_point_term_to_add_eV": {"r²SCAN+rVV10": -0.02}}, {"quantity": "largest rise", "definition": "Each method's own largest rise from one state to a later one, between the reactants and the products, among the states that it calculated. In r²SCAN+rVV10 it's from the adsorbed complex to the products apart.", "eV": {"r²SCAN+rVV10": 1.64, "HSE06-D3(BJ)": 1.56, "rev-vdW-DF2": 1.51, "RPBE": 1.46, "ωB97M-V on a cluster": 1.55}, "agreement": "The slab's 3 methods with dispersion span 0.13 eV, or 8% of r²SCAN+rVV10's value.", "zero_point_term_to_add_eV": {"r²SCAN+rVV10": 0.03}}, {"quantity": "adsorption energy", "definition": "The energy of the adsorbed complex less that of the reactants apart. It's negative where the gas binds, before it reacts. Only places near the reacting sites were searched.", "eV": {"r²SCAN+rVV10": -0.35, "HSE06-D3(BJ)": -0.41, "rev-vdW-DF2": -0.3, "RPBE": 0.2, "ωB97M-V on a cluster": -0.39}, "agreement": "The slab's 3 methods with dispersion agree on the sign, and span 0.11 eV, or 31% of r²SCAN+rVV10's value. RPBE, without dispersion, has the opposite sign to r²SCAN+rVV10.", "zero_point_term_to_add_eV": {"r²SCAN+rVV10": 0.0}}, {"quantity": "reaction energy", "definition": "The energy of the products apart less that of the reactants apart. It's negative where the step releases energy. The surface after was relaxed from this path's end, and may not be in its lowest form.", "eV": {"r²SCAN+rVV10": 1.29, "HSE06-D3(BJ)": 1.15, "rev-vdW-DF2": 1.22, "RPBE": 1.16, "ωB97M-V on a cluster": 1.16}, "agreement": "The slab's 3 methods with dispersion agree on the sign, and span 0.14 eV, or 11% of r²SCAN+rVV10's value. RPBE, without dispersion, has the same sign as r²SCAN+rVV10.", "zero_point_term_to_add_eV": {"r²SCAN+rVV10": 0.03}}, {"quantity": "reaction energy before anything leaves", "definition": "The energy of the path's end less that of the reactants apart.", "eV": {"r²SCAN+rVV10": 0.41, "HSE06-D3(BJ)": 0.31, "rev-vdW-DF2": 0.54, "RPBE": 1.34, "ωB97M-V on a cluster": 0.22}, "agreement": "The slab's 3 methods with dispersion agree on the sign, and span 0.23 eV, or 56% of r²SCAN+rVV10's value. RPBE, without dispersion, has the same sign as r²SCAN+rVV10.", "zero_point_term_to_add_eV": {"r²SCAN+rVV10": 0.06}}, {"quantity": "desorption energy of what leaves", "definition": "The energy of the products apart less that of the path's end. It includes the surface's relaxation afterwards, and no barrier to it was searched for.", "eV": {"r²SCAN+rVV10": 0.88, "HSE06-D3(BJ)": 0.85, "rev-vdW-DF2": 0.68, "RPBE": -0.18, "ωB97M-V on a cluster": 0.94}, "agreement": "The slab's 3 methods with dispersion agree on the sign, and span 0.20 eV, or 23% of r²SCAN+rVV10's value. RPBE, without dispersion, has the opposite sign to r²SCAN+rVV10.", "zero_point_term_to_add_eV": {"r²SCAN+rVV10": -0.03}}], "rate_constants": {"about": "log₁₀ of rates in s⁻¹ over one saddle at one site, by harmonic transition-state theory. Each takes its method's energies, and r²SCAN+rVV10's quantum vibrations of the atoms that the zero-point terms cover, with those under 50 cm⁻¹ raised to that. The spread is that of the methods with dispersion. It isn't the whole error, since tunnelling, other paths, anharmonic motion and the other atoms' entropy are left out. None is given where a barrier is too low for the theory, or from a molecule that the method binds by under 3kT. They haven't been checked against measurements, and aren't rates of growth or etching.", "tables": [{"of": "From the gas over the saddle. It's for a free site and an ideal gas at 1 Torr, and holds while adsorbed molecules mostly desorb again. None is given where they would mostly fill the site. The products lie above this saddle, so the whole step can be far slower.", "rates": [{"celsius": 100, "log10_per_second": {"r²SCAN+rVV10": -8.2, "HSE06-D3(BJ)": -7.7, "rev-vdW-DF2": -8.9, "RPBE": -19.6, "ωB97M-V on a cluster": -8.7}, "spread_in_decades": 1.2}, {"celsius": 200, "log10_per_second": {"r²SCAN+rVV10": -6.2, "HSE06-D3(BJ)": -5.8, "rev-vdW-DF2": -6.8, "RPBE": -15.2, "ωB97M-V on a cluster": -6.6}, "spread_in_decades": 1.0}, {"celsius": 300, "log10_per_second": {"r²SCAN+rVV10": -4.9, "HSE06-D3(BJ)": -4.6, "rev-vdW-DF2": -5.3, "RPBE": -12.3, "ωB97M-V on a cluster": -5.2}, "spread_in_decades": 0.7}, {"celsius": 400, "log10_per_second": {"r²SCAN+rVV10": -3.9, "HSE06-D3(BJ)": -3.7, "rev-vdW-DF2": -4.3, "RPBE": -10.2, "ωB97M-V on a cluster": -4.2}, "spread_in_decades": 0.6}]}, {"of": "From the adsorbed complex over the saddle. The molecule can desorb instead, so this doesn't rank gases by how readily they react. The products lie above this saddle, so the whole step can be far slower.", "rates": [{"celsius": 100, "log10_per_second": {"r²SCAN+rVV10": -1.8, "HSE06-D3(BJ)": -2.1, "rev-vdW-DF2": -1.8, "RPBE": null, "ωB97M-V on a cluster": -2.7}, "spread_in_decades": 0.9}, {"celsius": 200, "log10_per_second": {"r²SCAN+rVV10": 1.0, "HSE06-D3(BJ)": 0.8, "rev-vdW-DF2": 1.1, "RPBE": null, "ωB97M-V on a cluster": 0.3}, "spread_in_decades": 0.8}, {"celsius": 300, "log10_per_second": {"r²SCAN+rVV10": 2.8, "HSE06-D3(BJ)": 2.7, "rev-vdW-DF2": 2.9, "RPBE": null, "ωB97M-V on a cluster": 2.2}, "spread_in_decades": 0.7}, {"celsius": 400, "log10_per_second": {"r²SCAN+rVV10": 4.1, "HSE06-D3(BJ)": 4.0, "rev-vdW-DF2": 4.2, "RPBE": null, "ωB97M-V on a cluster": 3.6}, "spread_in_decades": 0.6}]}, {"of": "Backwards from the path's end over the saddle. The molecule can desorb instead, so this doesn't rank gases by how readily they react.", "rates": [{"celsius": 100, "log10_per_second": {"r²SCAN+rVV10": 10.1, "HSE06-D3(BJ)": 9.2, "rev-vdW-DF2": 11.1, "RPBE": null, "ωB97M-V on a cluster": 7.1}, "spread_in_decades": 4.0}, {"celsius": 200, "log10_per_second": {"r²SCAN+rVV10": 10.6, "HSE06-D3(BJ)": 9.9, "rev-vdW-DF2": 11.5, "RPBE": null, "ωB97M-V on a cluster": 8.3}, "spread_in_decades": 3.2}, {"celsius": 300, "log10_per_second": {"r²SCAN+rVV10": 11.0, "HSE06-D3(BJ)": 10.4, "rev-vdW-DF2": 11.7, "RPBE": null, "ωB97M-V on a cluster": 9.1}, "spread_in_decades": 2.6}, {"celsius": 400, "log10_per_second": {"r²SCAN+rVV10": 11.3, "HSE06-D3(BJ)": 10.8, "rev-vdW-DF2": 11.9, "RPBE": null, "ωB97M-V on a cluster": 9.6}, "spread_in_decades": 2.3}]}]}, "notes": ["A separate search over sites and conformers found no product of this equation alone that lies more than 0.05 eV below this path's."], "states": {"about": "All of these are r²SCAN+rVV10's, unless a key names another method. An atom's number is its place in the cell, and a bonded neighbour is any atom within about 1.3 times the sum of the covalent radii, which at a saddle can be a mere contact. Energies count from the surface before the step, with any arriving gas far away. An imaginary wavenumber is from DFT's curvature along a direction that the optimiser's model gave, so its size is a lower limit. Stiff vibrations are the harmonic ones above 1300 cm⁻¹, of the atoms around the reacting bonds alone. Bader's charges are left out where their basins were doubtful, and on a slab with covalent bonds between like atoms, where their signs can mislead. Löwdin's are on another scale, and are too positive by the electrons that their orbitals miss, as their mean shows. A slab's gap and edges are those of the whole thin slab at its k-points, surface states and underside included, so they aren't the material's own. Those points omit Γ, so they can overstate even the slab's gap, and serve only to compare states. Where a molecule has no bound empty level, its LUMO is a state of its box. The dipole is the whole cell's, and is positive where its positive end is on top.", "in_order": [{"state": "the surface before the step", "is": "a minimum", "lengths_Å": {"Ge50–H74": 1.54}, "stiff_vibrations_per_cm": [2048, 2056], "bonded_neighbours_Å": {"Ge50": "H74 1.54, Ge42 2.45, Ge47 2.45, Ge53 2.50", "H74": "Ge50 1.54"}, "loewdin_charges_e": {"Ge50": 0.1, "H74": -0.02, "mean of all atoms": 0.03}, "gap_eV": {"r²SCAN+rVV10": 1.39, "HSE06-D3(BJ)": 1.79}, "band_edges_from_the_vacuum_eV": {"r²SCAN+rVV10": {"highest_filled": -4.93, "lowest_empty": -3.54}, "HSE06-D3(BJ)": {"highest_filled": -5.11, "lowest_empty": -3.32}}, "dipole_e_Å": -0.01}, {"state": "the arriving gas", "is": "a molecule of WF₆", "lengths_Å": {"W81–F82": 1.84}, "bonded_neighbours_Å": {"W81": "F87 1.84, F86 1.84, F85 1.84, F82 1.84, F83 1.84, F84 1.84", "F82": "W81 1.84"}, "loewdin_charges_e": {"W81": 2.41, "F82": -0.36, "mean of all atoms": 0.04}, "homo_lumo_gap_eV": {"r²SCAN+rVV10": 5.94, "HSE06-D3(BJ)": 7.39}}, {"state": "the adsorbed complex", "is": "a minimum off the path, the lowest that was found with the gas whole, which may lie at another site", "energy_eV": -0.35, "lengths_Å": {"W81–F82": 1.84, "F85–Ge44": 3.37, "F85–Ge47": 3.37}, "stiff_vibrations_per_cm": [2054, 2073], "bonded_neighbours_Å": {"Ge44": "Ge36 2.45, Ge51 2.45, Ge52 2.45, Ge39 2.48", "Ge47": "Ge38 2.45, Ge55 2.45, Ge50 2.45, Ge39 2.48", "W81": "F86 1.84, F87 1.84, F84 1.84, F82 1.84, F83 1.84, F85 1.85", "F82": "W81 1.84", "F85": "W81 1.85"}, "loewdin_charges_e": {"Ge44": 0.02, "Ge47": 0.02, "W81": 2.38, "F82": -0.37, "F85": -0.39, "mean of all atoms": 0.03}, "gap_eV": {"r²SCAN+rVV10": 0.02, "HSE06-D3(BJ)": 0.12}, "dipole_e_Å": -0.2}, {"state": "the path's start", "is": "a minimum", "energy_eV": 0.06, "lengths_Å": {"Ge50–F82": 3.57, "W81–H74": 2.0, "Ge50–H74": 1.59, "W81–F82": 1.86}}, {"state": "the saddle", "is": "a saddle", "energy_eV": 0.62, "lengths_Å": {"Ge50–F82": 2.1, "W81–H74": 1.78, "Ge50–H74": 1.81, "W81–F82": 2.07}, "angles_deg": {"H74–Ge50–F82": 65, "W81–F82–Ge50": 101, "Ge50–H74–W81": 127, "F82–W81–H74": 66}, "imaginary_wavenumber_per_cm": 85, "stiff_vibrations_per_cm": [1353, 1633, 2078], "bonded_neighbours_Å": {"Ge50": "H74 1.81, F82 2.10, Ge47 2.43, Ge42 2.48, Ge53 2.52", "H74": "W81 1.78, Ge50 1.81", "W81": "H74 1.78, F85 1.85, F84 1.86, F83 1.86, F86 1.86, F87 1.89, F82 2.07", "F82": "W81 2.07, Ge50 2.10"}, "loewdin_charges_e": {"Ge50": 0.38, "H74": -0.12, "W81": 2.24, "F82": -0.46, "mean of all atoms": 0.03}, "gap_eV": {"r²SCAN+rVV10": 1.1, "HSE06-D3(BJ)": 1.61}, "dipole_e_Å": -0.57}, {"state": "the path's end", "is": "a minimum", "energy_eV": 0.41, "lengths_Å": {"Ge50–F82": 1.86, "W81–H74": 1.71, "Ge50–H74": 2.74, "W81–F82": 2.2}, "stiff_vibrations_per_cm": [1928, 2076], "bonded_neighbours_Å": {"Ge50": "F82 1.86, Ge47 2.44, Ge42 2.44, Ge53 2.49", "H74": "W81 1.71", "W81": "H74 1.71, F85 1.85, F83 1.86, F84 1.86, F86 1.87, F87 1.87, F82 2.20", "F82": "Ge50 1.86, W81 2.20"}, "loewdin_charges_e": {"Ge50": 0.48, "H74": -0.16, "W81": 2.19, "F82": -0.44, "mean of all atoms": 0.03}, "gap_eV": {"r²SCAN+rVV10": 1.24, "HSE06-D3(BJ)": 1.8}, "dipole_e_Å": -0.62}, {"state": "the surface after the step", "is": "a minimum", "lengths_Å": {"Ge50–F82": 1.76}, "stiff_vibrations_per_cm": [2064], "bonded_neighbours_Å": {"Ge50": "F82 1.76, Ge47 2.45, Ge42 2.45, Ge53 2.51", "F82": "Ge50 1.76"}, "loewdin_charges_e": {"Ge50": 0.59, "F82": -0.49, "mean of all atoms": 0.03}, "gap_eV": {"r²SCAN+rVV10": 1.4, "HSE06-D3(BJ)": 1.79}, "band_edges_from_the_vacuum_eV": {"r²SCAN+rVV10": {"highest_filled": -5.22, "lowest_empty": -3.82}, "HSE06-D3(BJ)": {"highest_filled": -5.41, "lowest_empty": -3.62}}, "dipole_e_Å": -0.22}, {"state": "the leaving gas", "is": "a molecule of WHF₅", "lengths_Å": {"W81–H74": 1.69}, "stiff_vibrations_per_cm": [2060], "bonded_neighbours_Å": {"H74": "W81 1.69", "W81": "H74 1.69, F85 1.84, F87 1.84, F86 1.84, F84 1.85, F83 1.85"}, "loewdin_charges_e": {"H74": -0.09, "W81": 2.2, "mean of all atoms": 0.04}, "homo_lumo_gap_eV": {"r²SCAN+rVV10": 4.15, "HSE06-D3(BJ)": 5.34}}]}, "structures": {"about": "Positions in Å of the reacting groups and the atoms that hold them, with the vacuum along +z. The slab is periodic in its plane, so two bonded atoms may be printed a cell apart. The minima and saddles are r²SCAN+rVV10's.", "the path's start": "Ge42 7.11 6.96 13.98; Ge47 10.01 9.86 13.98; Ge50 9.05 7.92 15.09; Ge53 10.81 6.16 15.24; H74 8.67 8.30 16.58; W81 7.78 9.20 18.13; F82 9.63 9.24 18.36; F83 6.53 10.47 18.63; F84 7.85 9.12 19.98; F85 7.74 7.35 18.36; F86 8.24 10.56 16.93; F87 6.41 8.75 16.94", "the saddle": "Ge42 7.11 6.95 13.97; Ge47 10.01 9.88 13.96; Ge50 9.06 7.96 15.12; Ge53 10.81 6.15 15.26; H74 7.75 8.77 16.07; W81 7.76 9.14 17.81; F82 9.60 8.55 17.06; F83 6.80 10.24 18.95; F84 8.93 9.11 19.25; F85 7.59 7.32 18.05; F86 8.31 10.73 17.01; F87 6.00 8.95 17.17", "the path's end": "Ge42 7.10 6.96 14.00; Ge47 10.00 9.87 14.00; Ge50 9.09 7.88 15.08; Ge53 10.85 6.13 15.23; H74 6.79 8.86 16.20; W81 7.09 9.26 17.84; F82 8.78 8.22 16.89; F83 6.52 10.69 18.87; F84 8.50 9.16 19.05; F85 6.85 7.48 18.28; F86 7.96 10.60 16.88; F87 5.23 9.15 17.67"}, "notes_on_the_results": {"doubts": ["The path's start lies 0.42 eV above the adsorbed complex. No path up to it was converged, so a higher saddle may lie there. Or a much easier way may start from that complex."]}, "run_times": ["search for the step's paths with the learned potential PET-MAD and D3(BJ) (87 atoms): 1,952 s on 16 vCPUs (AMD EPYC).", "first guesses at the step's saddles with the learned potential PET-MAD and D3(BJ) (87 atoms): 214 s on 16 vCPUs (AMD EPYC).", "searches for saddles and their ends with a learned potential, and not DFT, 3 runs (87 atoms): 11 to 135 s each on one shared H100.", "turning groups about their bonds, with no energies: 2 s on 4 vCPUs (AMD EPYC).", "relaxations with a learned potential, and not DFT, 2 runs (80 to 87 atoms): 13 to 14 s each on one shared H100.", "checks of the proposed structures with the learned potential PET-MAD and D3(BJ), 2 runs (87 atoms): 44 to 201 s each on 8 vCPUs (AMD EPYC, Intel Xeon).", "r²SCAN+rVV10 relaxation in our DFT code, with the learned potential PET-MAD choosing the steps, 8 runs (80 to 87 atoms): 80 to 307 s each on 16 vCPUs (AMD EPYC, Intel Xeon).", "r²SCAN+rVV10 single point in our DFT code, with a search for lower electronic states, 11 runs (80 to 87 atoms): 98 to 3,910 s each on 16 vCPUs (AMD EPYC, AMD EPYC 9755, Intel Xeon, Intel Xeon 6975P-C).", "r²SCAN+rVV10 relaxation of a molecule in our DFT code, with the learned potential PET-MAD choosing the steps, 2 runs (7 atoms): 19 to 122 s each on 8 vCPUs (AMD EPYC).", "r²SCAN+rVV10 single point of a molecule in our DFT code, with a search for lower electronic states, 2 runs (7 atoms): 31 to 35 s each on 8 vCPUs (AMD EPYC, AMD EPYC 9755).", "r²SCAN+rVV10 search for saddles and their ends in our DFT code, with the learned potential PET-MAD choosing the steps (87 atoms): 3,089 s on 16 vCPUs (Intel Xeon).", "search for the lowest product with the learned potential PET-MAD and D3(BJ) (87 atoms): 127 s on 16 vCPUs (AMD EPYC).", "rev-vdW-DF2 single point of a molecule in our DFT code, with a search for lower electronic states, 2 runs (7 atoms): 14 to 29 s each on 8 vCPUs (AMD EPYC, AMD EPYC 9755).", "RPBE single point of a molecule in our DFT code, with a search for lower electronic states, 2 runs (7 atoms): 10 to 11 s each on 8 vCPUs (AMD EPYC, AMD EPYC 9755).", "HSE06-D3(BJ) single point of a molecule in our DFT code, with a search for lower electronic states (7 atoms): 12 s on one H200.", "HSE06-D3(BJ) single point of a molecule in our DFT code, with a search for lower electronic states (7 atoms): 63 s on 8 vCPUs (AMD EPYC 9755).", "rev-vdW-DF2 single point in our DFT code, with a search for lower electronic states (80 atoms): 99 s on 16 vCPUs (AMD EPYC).", "RPBE single point in our DFT code, with a search for lower electronic states (80 atoms): 67 s on 16 vCPUs (AMD EPYC).", "HSE06-D3(BJ) single point in our DFT code, with a search for lower electronic states (80 atoms): 620 s on 16 vCPUs (AMD EPYC).", "rev-vdW-DF2 single points on 4 structures in our DFT code, with a search for lower electronic states (87 atoms): 1,049 s on 16 vCPUs (AMD EPYC).", "RPBE single points on 4 structures in our DFT code, with a search for lower electronic states (87 atoms): 653 s on 16 vCPUs (AMD EPYC).", "HSE06-D3(BJ) single points on 4 structures in our DFT code, with a search for lower electronic states (87 atoms): 98 s on one H100.", "r²SCAN+rVV10 force constants by finite differences in our DFT code, 5 runs (80 to 87 atoms): 815 to 2,707 s each on 16 vCPUs (Intel Xeon).", "r²SCAN+rVV10 force constants by finite differences in our DFT code, 2 runs (7 atoms): 131 to 366 s each on 8 vCPUs (AMD EPYC, AMD EPYC 9755).", "single points of a molecule or a capped cluster in HSE06-D3(BJ), ωB97M-V, r²SCAN+rVV10, in a triple-zeta basis, in our DFT code, 7 runs (7 to 21 atoms): 9 to 57 s each on 8 vCPUs (AMD EPYC, AMD EPYC 9755, Intel Xeon)."]}